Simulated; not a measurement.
{"formula": "Ba2HfO4", "space_group": "Pbam", "property": "large polarons", "method": {"name": "r²SCAN, by Fröhlich's model and Feynman's solution of it, from the band masses, the Born charges and the vibrations at Γ", "program": "dft", "known_error": "In our tests on six simple semiconductors and halides, the electrons' coupling lay within 20% of the value that follows from measurements in five (listed by Devreese, arXiv:cond-mat/0004497) and was half of it in CuCl (whose measured phonon we took from memory), and holes, edges of d or f bands and compounds of Pb, Bi or Po weren't tested."}, "notes": ["The values leave out spin–orbit coupling.", "The remaining notes are on the crystal's structure and ground state.", "The gap in r²SCAN is typically 20 to 30% too narrow, by our tests."], "caution": "Some of these results are doubtful; see the notes after them.", "structure": {"cell": {"a": 6.434, "b": 10.695, "c": 3.423}, "sites": [["Ba", "4g", 0.0623, 0.3229, 0], ["Hf", "2b", 0, 0, 0.5], ["O", "4g", 0.1966, 0.0477, 0], ["O", "4h", 0.1274, 0.8236, 0.5]], "relaxed_in": "r²SCAN", "starting_structure": "a guess, made by putting other elements into a known structure and scaling its cell"}, "values": {"electron_frohlich_coupling": null, "electron_polaron_binding_meV": null, "electron_polaron_mass_m_e": null, "hole_frohlich_coupling": null, "hole_polaron_binding_meV": null, "hole_polaron_mass_m_e": null, "mean_longitudinal_polar_phonon_meV": null}, "ground_state": {"method": "r²SCAN", "program": "dft", "energy_above_hull_meV_per_atom": 143, "magnetic_order": "none"}, "notes_on_the_results": {"notes": ["A vibration at Γ is imaginary, at 32i cm⁻¹, so the crystal would distort. That vibration's kinetic energy is 62% Hf, 19% Ba and 18% O. The model can't be solved with that vibration. ε∞, which doesn't depend on the vibrations, is 4.05.", "The remaining notes are on the crystal's structure and ground state.", "The crystal lies 143 meV per atom above another structure of this formula, one from the Materials Project in space group I4/mmm."]}, "run_times": {"this_property": ["r²SCAN DFPT Γ-point phonons, permittivity and Born charges with their ground state (14 atoms, 48 k-points, further k-points of its own for the field's response): 68 s on 16 vCPUs (Intel Xeon).", "r²SCAN single point with band energies, 5 runs (14 atoms, 48 k-points): from 15 s (bands at 8 k-points) to 36 s (bands at 56 k-points) on 4 vCPUs (Intel Xeon), summing to 1.7 min.", "r²SCAN single point with band energies (14 atoms, 48 k-points, bands at 197 k-points): 13 s on 16 vCPUs (Intel Xeon).", "Together these used 28 vCPU-minutes."]}}